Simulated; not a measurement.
{"formula": "NiPdTeO6", "space_group": "P4_2nm", "property": "refractive index and optical absorption", "method": {"name": "r²SCAN+U by independent particles, moved to HSE06's gap, without excitons, local fields, phonons or spin–orbit coupling", "program": "dft", "known_error": "We have no test on magnets, and in our tests on 54 other crystals with direct gaps over 1.2 eV, it missed the refractive index measured below the gap by 3% on average."}, "notes": ["The onsets share the error of HSE06's gap. In our tests on 44 magnetic insulators of 3d metals, HSE06 missed the measured gap, mostly an edge of absorption, by 0.7 eV on average, and was usually too wide.", "The remaining notes are on the crystal's structure and ground state.", "In our tests on oxides of divalent Mn or Ni, the gap in r²SCAN with a U was mostly too narrow, by up to 1.8 eV.", "r²SCAN+U can choose the wrong magnetic order, or give one to a crystal that really has none."], "caution": "Some of these results are doubtful; see the notes after them.", "values": {"refractive_index_at_long_wavelengths": 2.65, "electronic_permittivity": 7.01, "refractive_index_at_589_nm": 3.08, "refractive_index_at_589_nm_by_polarisation": {"across c": 3.02, "along c": 3.2}, "birefringence_at_long_wavelengths": 0.216, "birefringence_at_589_nm": 0.193, "abbe_number": null, "onset_of_direct_absorption_at_1_per_μm_eV": 2.21, "onset_above_band_gap_eV": 0.35, "onset_of_direct_absorption_at_10_per_μm_eV": 2.52, "direct_absorption_at_589_nm_per_μm": 0.052, "efficiency_of_an_ideal_solar_cell_0.5_μm_thick_by_direct_absorption_percent": 15.4}, "structure": {"cell": {"a": 4.581, "c": 9.201}, "sites": [["Ni", "2a", 0, 0, 0], ["Pd", "2a", 0, 0, 0.3327], ["Te", "2a", 0, 0, 0.6679], ["O", "4c", 0.1903, 0.1903, 0.5042], ["O", "4c", 0.1926, 0.1926, 0.829], ["O", "4c", 0.1997, 0.1997, 0.1664]], "relaxed_in": "r²SCAN+U (U = 2.4 eV on Ni)", "starting_structure": "a calculated one from the Alexandria database"}, "ground_state": {"method": "r²SCAN+U", "program": "dft", "energy_above_hull_meV_per_atom": 0, "magnetic_order": "antiferromagnetic"}, "notes_on_the_results": {"notes": ["Every transition is moved up by 1.09 eV, which makes the least direct gap 1.92 eV, as in HSE06. The band gap in HSE06 is 1.86 eV, and without phonons nothing is absorbed between the two.", "The transition across r²SCAN+U's least direct gap is forbidden or nearly so: its Kane energy 2|p|²/m is under 0.01 eV. The first transition at that point whose mean Kane energy is 1 eV or more lies 1.91 eV higher.", "Some polarisation reaches 1 per μm at 2.18 eV, and at 2.32 eV all of them do, a spread of 0.14 eV. By axis, it is first reached at 2.19 eV across c and 2.30 eV along c.", "Up to 9 eV, the mean ε₂, smoothed by 0.1 eV, has peaks of 8.8 at 3.3 eV and 6.5 at 5.4 eV.", "Light of 589 nm lies above the direct gap, so the index there is the real part of a complex one, which we haven't tested and which can change fast with the wavelength. The mean index rises by 0.5075 from 656 to 486 nm, for an Abbe number of 4.1, which doesn't count, since the crystal absorbs at or near those wavelengths.", "Sunlight (AM1.5G) offers 18.0 mA/cm² above the band gap of 1.86 eV, of which a film 500 nm thick on a mirror, with no reflection at its front, absorbs 10.8 by direct transitions. With only the radiative loss of a perfect absorber with that gap, a film's efficiency would be 15.4%. That is as uncertain as the absorption near the edge.", "The shift exceeds the gap that it corrects, so the strength of the absorption near the edge is uncertain. Where that absorption is strong, the index is uncertain too, even at long wavelengths. In a magnet one shift for all transitions is crude, and those within an ion's own shell, which colour many such crystals, are missing. If p, d or f levels of Te form a band edge, spin–orbit coupling mixes them, which can brighten a weak or forbidden transition, though not one that parity forbids, and can shrink the spread between polarisations.", "The order of its spins splits polarisations that the given structure makes alike, so the spread of the onsets is unsure, and the birefringence may owe something to that order."]}, "run_times": {"this_property": ["HSE06 single point with band energies, 2 runs (36 atoms, 45 k-points, spin-polarised): 1.9 min (bands at 1 k-point) and 2.4 min (bands at 8 k-points) on 32 vCPUs (AMD EPYC).", "r²SCAN+U single point with independent-particle optics (36 atoms, 96 k-points, 307 bands, k·p interpolation between the k-points, spin-polarised): 4.6 min on 16 vCPUs (AMD EPYC).", "r²SCAN+U single point with independent-particle optics (36 atoms, 96 k-points, 1 k-point for the optics, 84 empty bands, spin-polarised): 4.1 min on 16 vCPUs (AMD EPYC).", "Together these used 4.6 vCPU-hours."]}}